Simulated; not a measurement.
{"formula": "Bi2SnF8", "space_group": "C2/m", "property": "relaxed structure and formation energy", "method": {"name": "r²SCAN", "program": "dft", "known_error": "On oxides and halides in our tests, it missed measured formation enthalpies by 0.07 eV per atom and volumes by 1% on average. Its competing phases and elements may have used any of our builds. Put on one zero, their energies agreed within 0.13 meV per atom in nine of ten, but about one magnetic run in fifty ended in another state."}, "notes": ["A learned potential took the relaxation's first steps, and DFT finished it. No distortion of lower symmetry was looked for, except any that an order of spins or orbitals brings, so the crystal may be unstable against one.", "The values with spin–orbit coupling rest on a further run, with no atom moved. All the others leave it out. In our tests on four compounds of Pb, formation energies lay 0.12 eV per atom below measured enthalpies on average without the coupling, and 0.03 below with it.", "The hull is built from a list of measured and predicted phases of these elements, in the same method. Most of those were relaxed by a learned potential and then loosely by DFT, which in a few left the potential's cell as it was.", "Without spin–orbit coupling, which lowers free atoms of Tl, Pb, Bi and Po, the cohesive energy is too high.", "A label such as F1 counts that element's sites, in the structure's order.", "The formation energy is relative to rhombohedral Bi, grey Sn and F₂ molecules.", "Our list of phases has no other structure of this formula, so none was compared.", "Without spin–orbit coupling, the gap in r²SCAN of a compound of Pb, Bi or Po can be far wider than the real one, as it is in PbTe and Bi₂Te₃.", "With spin–orbit coupling a gap in r²SCAN is usually too narrow, so it needn't be nearer the real one than the gap without."], "caution": "Some of these results are doubtful; see the notes after them.", "structure": {"cell": {"a": 7.122, "b": 10.517, "c": 4.349, "beta": 103.3}, "sites": [["Bi", "4g", 0, 0.3192, 0], ["Sn", "2c", 0, 0, 0.5], ["F", "4h", 0, 0.2386, 0.5], ["F", "4i", 0.359, 0, 0.6867], ["F", "8j", 0.1873, 0.1364, 0.0811]], "relaxed_in": "r²SCAN", "before_relaxation": {"source": "a calculated one from the Alexandria database", "space_group": "C2/m", "cell": {"a": 7.18, "b": 10.605, "c": 4.411, "beta": 102.89}, "sites": [["Bi", "4g", 0, 0.3191, 0], ["Sn", "2c", 0, 0, 0.5], ["F", "4h", 0, 0.2386, 0.5], ["F", "4i", 0.3611, 0, 0.6937], ["F", "8j", 0.188, 0.1364, 0.0819]]}}, "values": {"formation_energy_eV_per_atom": -2.482, "energy_above_hull_meV_per_atom": 74, "cohesive_energy_eV_per_atom": 3.83, "band_gap_eV": 4.46, "gap_is_direct": false, "least_direct_gap_eV": 4.8, "density_g_per_cm3": 7.21, "volume_Å3_per_atom": 14.41, "magnetic_order": "none", "formation_energy_with_spin_orbit_eV_per_atom": -2.366, "band_gap_with_spin_orbit_eV": 3.83, "least_direct_gap_with_spin_orbit_eV": 4.16, "dimensions_of_bonding": 3, "is_polar": false, "nearest_neighbours_Å": {"Bi–F": 2.32, "Sn–F": 2.5}, "neighbours": {"Bi": "8 F at 2.32 to 2.42 Å", "Sn": "12 F (4 at 2.50 to 2.51 and 8 at 2.88 to 2.95 Å)", "F1": "2 Bi at 2.33 Å and 1 Sn at 2.51 Å", "F2": "2 Bi at 2.42 Å and 1 Sn at 2.50 Å", "F3": "2 Bi at 2.32 and 2.38 Å (110° apart) and 2 Sn at 2.88 and 2.95 Å"}, "shortest_distances_of_other_pairs_Å": {"Bi–Bi": 3.8, "Bi–Sn": 4.0}, "lowest_mixture_of_other_formulas": [{"formula": "BiF3", "space_group": "Pnma", "share_of_atoms": 0.727, "formation_energy_eV_per_atom": -2.612}, {"formula": "SnF2", "space_group": "Pbcn", "share_of_atoms": 0.273, "formation_energy_eV_per_atom": -2.406, "structure_is_from": "our own calculations"}], "energy_above_that_mixture_meV_per_atom": 74}, "notes_on_the_results": {"notes": ["In a separate calculation of its elastic constants at 0 K, a strain lowered the structure's energy, so it came out mechanically unstable. These values are for it undistorted.", "Through its 8 F, Bi shares faces with 2 Sn, edges with 3 Bi and 2 Sn, and corners with 2 Bi and 2 Sn. Through its 12 F, Sn shares faces with 4 Bi and 2 Sn, edges with 4 Bi, and corners with 4 Bi.", "The SnF₂ in the mixture lies 4 meV per atom below a measured form, which is in space group C2/c (COD 1523455).", "No moments survive from a start with parallel spins.", "The band gap is indirect, from Γ to a point near k = (0.51, 0, −0.45). The least direct gap lies at a point near k = (0.5, 0.06, −0.43). Here k is in the reciprocal axes of the conventional cell."]}, "run_times": {"relaxation_and_ground_state": ["The learned potential PET-MAD, first guess at the structure, which DFT may not use (11 atoms): 12 s on 4 vCPUs (Intel Xeon).", "r²SCAN single point, 2 runs (11 atoms): 6 s (36 k-points) and 10 s (72 k-points, spin-polarised) on 4 vCPUs (AMD EPYC).", "r²SCAN relaxation (11 atoms, 72 k-points, 7 steps): 14 s on 4 vCPUs (AMD EPYC).", "r²SCAN relaxation (11 atoms, 288 k-points, 2 steps): 11 s on 16 vCPUs (AMD EPYC).", "r²SCAN single point with band energies (11 atoms, 72 k-points, bands at 130 k-points): 7 s on 16 vCPUs (AMD EPYC).", "r²SCAN single point with band energies, 2 runs (11 atoms, 72 k-points): 8 s (bands at 10 k-points) and 15 s (bands at 39 k-points) on 4 vCPUs (AMD EPYC).", "r²SCAN+SOC single point with band energies, 2 runs (11 atoms, 36 k-points): 9 s (bands at 13 k-points) and 9 s (with a search for the band edges over many further k-points) on 16 vCPUs (AMD EPYC).", "Together these used 14 vCPU-minutes."]}}